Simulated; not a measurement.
{"formula": "Gd2NiCuIn", "space_group": "Amm2", "property": "altermagnetism and spin splitting", "method": {"name": "r²SCAN", "program": "dft", "known_error": "Its classing of a given order agreed with a second analysis for all 137 antiferromagnets in our tests, so it is as sure as the calculated order and structure."}, "notes": ["The remaining notes are on the crystal's structure and ground state.", "r²SCAN can choose the wrong magnetic order in a metal."], "values": {"is_altermagnet": false, "largest_spin_moment_within_a_sphere_μB": 7.14}, "structure": {"cell": {"a": 3.725, "b": 4.002, "c": 14.26}, "sites": [["Gd", "2a", 0, 0, 0], ["Gd", "2a", 0, 0, 0.2704], ["Ni", "2b", 0.5, 0, 0.4345], ["Cu", "2b", 0.5, 0, 0.836], ["In", "2b", 0.5, 0, 0.6326]], "relaxed_in": "r²SCAN", "starting_structure": "a calculated one from the Open Quantum Materials Database"}, "ground_state": {"method": "r²SCAN", "program": "dft", "energy_above_hull_meV_per_atom": 0, "magnetic_order": "antiferromagnetic"}, "notes_on_the_results": {"notes": ["In the calculated order, spins are opposed in all of the Gd1–Gd1 pairs at 3.73 Å and in all of the Gd2–Gd2 pairs at 3.73 Å. An element's sites are numbered as they come in the structure. The real crystal's pattern can be another.", "It isn't an altermagnet, since a translation takes one spin's atoms to the other's, which makes the two spins' bands the same at every k-point. None of the orders that were searched is one."]}}